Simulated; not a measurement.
{"material": "amorphous Sr₃₁B₂₈Al₂₃Si₁₈ oxynitride with 42% N", "nominal_atomic_percent": {"Al": 10.52, "B": 12.81, "N": 22.79, "O": 31.47, "Si": 8.23, "Sr": 14.18}, "how_its_cells_were_made": "The learned potential PET-MAD-S 1.6 cooled 6 melts of about 98 atoms (starting temperature 3600 to 4300 K) at 100 to 120 K/ps, with its pressure corrected to DFT's, to 45% of their starting temperature, and then to 300 K in a few ps. VASP, in r²SCAN+rVV10 without spin, then relaxed each glass's atoms and volume at 0 K. Springs kept the hot anions from pairing. So fast a quench leaves more disorder than a real glass has, and the composition may really crystallise or unmix.", "caution": "Some of these results are doubtful; see the notes after them.", "cells": 6, "density": {"method": "The volume that VASP's r²SCAN+rVV10 gave after the learned potential's quench.", "known_error": "It was 4% from the measured density (root mean square) in 45 oxide glasses and dense films.", "g_per_cm3": 3.38}, "thermal_conductivity": {"method": "Calculated by the harmonic theory of Allen and Feldman, in r²SCAN+rVV10 without spin, by our plane-wave PAW DFT code. That relaxed each cell's atoms again at its volume, to 0.003 eV/Å, and found its force constants by perturbation theory, at 500 eV and Γ. They were interpolated to 4×4×4 wavevectors, with the long-ranged forces of the Born charges. A mode's diffusivity sums its couplings to the others by the heat flux, and we gave that sum's delta function a Gaussian's standard deviation of 1.4 to 1.5 meV, which is four spacings of the lower half of the modes. The modes have Bose–Einstein statistics, and the structure is frozen at every temperature. Anharmonicity, the long free paths of sound waves, any electrons' heat and a film's interfaces are left out.", "known_error": "It usually reads low, and it failed its check on films. For about 55 bulk oxide glasses at room temperature, it gave a median 0.8 of the measured value, and 0.65 to 1.1 for eight in ten. About a quarter of those were measured as diffusivities, which we multiplied by our own heat capacities. For 19 oxide and nitride films the median was 0.8 too, but that range was 0.5 to 1.6, and it predicted the changes between one laboratory's films no better than assuming none. In–Zn and In–Ga–Zn oxides read 0.45 to 0.75, and no oxide of Hf or Zr could be checked. Other temperatures are nearly unchecked, and the cold values can be much lower still, as Si₃N₄'s was at 100 K.", "numerical_tests": "In tests on three to fourteen oxide cells each, other k-points, a higher cutoff or HSE06 moved the value at 300 K by under 2%. Twice the atoms moved Al₂O₃'s by 2%, and SiO₂'s by −1 ± 8%. VASP's force constants, with our own sum, agreed within 3% in two cells.", "cautions": ["Some of these results are doubtful; see the notes after them."], "at_300_k_w_per_m_k": 0.66, "its_standard_error_over_the_cells": 0.007, "by_cell_at_300_k_w_per_m_k": {"1": 0.629, "2": 0.658, "3": 0.675, "4": 0.66, "5": 0.681, "6": 0.658}, "thermal_diffusivity_at_300_k_mm2_per_s": 0.334, "by_temperature_w_per_m_k": {"100 K": 0.354, "150 K": 0.475, "200 K": 0.558, "250 K": 0.617, "300 K": 0.66, "400 K": 0.717, "500 K": 0.75, "600 K": 0.772}, "notes_on_the_results": {"cautions": ["In cell 4, some interpolated modes away from Γ are imaginary, and are left out."]}}, "minimum_thermal_conductivity": {"method": "Cahill and Pohl's formula, for comparison, with the speeds of sound from Voigt's averages of VASP's r²SCAN+rVV10 elastic constants. For those a learned potential proposed how the ions follow a strain.", "known_error": "For about 75 oxides and nitrides, the value at 300 K was a median 1.0 times the measured one, and 0.7 to 1.6 for eight in ten. Such cells' Young's moduli average about a fifth under the measured ones, so the speeds are probably a tenth low.", "longitudinal_and_transverse_speeds_km_per_s": [5.8, 3.13], "at_300_k_w_per_m_k": 1.0, "at_high_temperature_w_per_m_k": 1.2}, "thermodynamics": {"method": "Our harmonic sums over the same r²SCAN+rVV10 modes of our DFT code, at constant volume.", "known_error": "They weren't checked against measurements. They leave out anharmonicity, expansion, the glass transition and the configurational entropy.", "heat_capacity_j_per_g_k": {"100 K": 0.236, "150 K": 0.35, "200 K": 0.445, "250 K": 0.522, "300 K": 0.586, "400 K": 0.679, "500 K": 0.741, "600 K": 0.783}, "vibrational_entropy_at_300_k_j_per_k_and_mole_of_atoms": 16.5, "zero_point_energy_mev_per_atom": 95.0}, "vibrations": {"method": "Our sums over the same harmonic r²SCAN+rVV10 modes and Allen–Feldman diffusivities of our DFT code, with the cells pooled. A participation ratio is 1 where all atoms share a mode's energy equally.", "known_error": "They weren't checked against measurements. In four cells of various glasses, VASP's wavenumbers agreed within about 5 cm⁻¹ (root mean square). So small a cell describes the lowest band poorly, and overstates a localised mode's participation ratio.", "columns": ["per cent of the modes", "their mean diffusivity in mm²/s", "per cent of the conductivity at 300 K", "their mean participation ratio at Γ", "per cent of the infrared intensity at Γ, by the Born charges of every cell"], "by_wavenumber_per_cm": {"0 to 100": [8.2, 0.583, 22.2, 0.15, 0.8], "100 to 200": [15.3, 0.423, 29.1, 0.28, 3.6], "200 to 300": [12.6, 0.347, 18.2, 0.41, 3.4], "300 to 400": [10.9, 0.303, 12.3, 0.35, 4.7], "400 to 500": [9.7, 0.263, 8.3, 0.35, 6.1], "500 to 600": [8.1, 0.193, 4.3, 0.27, 5.6], "600 to 700": [7.2, 0.14, 2.2, 0.22, 6.9], "700 to 800": [7.2, 0.12, 1.5, 0.17, 9.9], "800 to 900": [5.1, 0.101, 0.7, 0.12, 10.8], "900 to 1000": [5.1, 0.117, 0.6, 0.1, 11.0], "1000 to 1100": [2.7, 0.069, 0.2, 0.07, 6.0], "1100 to 1200": [2.5, 0.071, 0.1, 0.06, 6.9], "1200 to 1300": [1.8, 0.106, 0.1, 0.07, 7.4], "1300 to 1400": [1.9, 0.133, 0.1, 0.06, 8.3], "1400 to 1500": [0.5, 0.045, 0.0, 0.03, 1.7], "1700 to 1800": [0.2, 0.072, 0.0, 0.02, 1.1], "1800 to 1900": [0.8, 0.036, 0.0, 0.02, 5.0], "1900 to 2000": [0.1, 0.036, 0.0, 0.02, 0.8]}}, "dielectric_response": {"method": "Perturbation theory in r²SCAN+rVV10 by our DFT code, on a shifted 2×2×2 mesh, with the ions' part from the harmonic modes at Γ. One soft mode can dominate that part in a cell, so these are medians over every cell.", "known_error": "These weren't themselves checked against measurements. In 356 oxide cells both constants were a median 2% above those of a method in VASP, whose static constant erred by about 25% against measured oxides. That one was 1.6 to 1.8 times too high for five of nine films with much La or Zr, and only 0.4 to 0.6 of the four highest measured constants, those of Nb₂O₅, SrTa₂O₆, LaLuO₃ and a bismuth borate.", "electronic_dielectric_constant": 3.22, "static_dielectric_constant": 9.36, "mean_born_charges_e": {"Al": 2.56, "B": 1.84, "N": -2.18, "O": -1.94, "Si": 3.07, "Sr": 2.45}}, "notes_on_the_results": {"caution": ["In these cells, as last relaxed in r²SCAN+rVV10 by our DFT code, boron has only two neighbours within 2 Å at 19 of 76 sites. The learned potential's fast quench often leaves such atoms, which a real glass needn't have. In r²SCAN+rVV10, cells with them typically have a harmonic mode at 1,800 to 2,100 cm⁻¹, which cells without them lack."]}, "run_times": ["r²SCAN+rVV10 relaxation, perturbation theory with a field and Allen–Feldman sums in our DFT code, 6 runs (96 to 101 atoms): 393 to 559 s each on 16 vCPUs (AMD EPYC, Intel Xeon)."]}